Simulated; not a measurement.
{"formula": "BaNiC2", "space_group": "Amm2", "property": "spin–orbit splittings at the band edges", "method": {"name": "r²SCAN with spin–orbit coupling", "program": "dft", "known_error": "In our tests on 11 semiconductors with no atom heavier than tellurium, r²SCAN's split-off energies were typically 5% under the measured ones (in Carrier and Wei, arXiv:cond-mat/0403409), while its gaps are usually too narrow, and its spin splittings have had only one test against measurement (Sakano et al., arXiv:1205.3005)."}, "notes": ["The bands, and so the gap, were made self-consistent with spin–orbit coupling, with no atom moved.", "Coordinates of k are in the reciprocal axes of the conventional cell.", "The remaining notes are on the crystal's structure and ground state.", "In an intermetallic compound, boride, carbide or silicide of a transition metal, the gap in r²SCAN can be too wide as well as too narrow."], "caution": "The crystal's structure or ground state is in some doubt; see the notes after the results.", "structure": {"cell": {"a": 4.395, "b": 4.628, "c": 6.192}, "sites": [["Ba", "2a", 0, 0, 0], ["Ni", "2b", 0.5, 0, 0.3761], ["C", "4e", 0.5, 0.1431, 0.6822]], "relaxed_in": "r²SCAN", "starting_structure": "a calculated one from the Alexandria database"}, "values": {"r²SCAN_gap_without_the_coupling_eV": 0.42, "r²SCAN_gap_with_the_coupling_eV": 0.35, "valence_top_at": "near k = (0.49, 0.14, 0.01)", "conduction_bottom_at": "near k = (0.5, 0.36, 0.35)", "valence_spin_splitting_meV": 120, "conduction_spin_splitting_meV": 36}, "ground_state": {"method": "r²SCAN", "program": "dft", "energy_above_hull_meV_per_atom": 51, "magnetic_order": "none"}, "notes_on_the_results": {"notes": ["Without the coupling, neither edge is a threefold level that lies clear of the other bands, so no split-off energy is given.", "Spins at the valence edge: the band's two branches lie 118 meV apart. The edge lies 0.189 Å⁻¹ from the zone-boundary point k = (0.5, 0, 0), where time reversal makes them meet, and 66 meV higher than the band there. The mean of the two branches is higher at the edge too, and without the coupling the edge already lies 0.17 Å⁻¹ from that point. So it has been moved by something besides the splitting, and no linear coefficient describes it. Close to that point the band's branches part by 2αk, with α of 0.67 eV Å along [0 1 0] and next to nothing across it, which doesn't count as the edge's.", "Spins at the conduction edge: the band's two branches lie 36 meV apart, with their spins along [1 0 0]. The edge is a valley away from the k-points at which time reversal makes them meet, so it has no linear coefficient. Of such points the band comes nearest to the edge at the zone-boundary point k = (0.5, 0.5, 0.5), 42 meV higher, near which its branches part by 2αk, with α of 0.26 eV Å along [0 1 −3], 0.11 along [1 0 0], and next to nothing at right angles to both.", "The remaining notes are on the crystal's structure and ground state.", "Another structure of this formula, one from our own calculations in space group P4/nmm, lies 22 meV per atom below the crystal."]}, "run_times": {"this_property": ["r²SCAN+SOC single point with band energies (4 atoms, 216 k-points, with a search for the band edges over many further k-points): 32 s on 4 vCPUs (AMD EPYC)."]}}